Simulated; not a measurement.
{"formula": "MnInO3", "space_group": "P6_3/mmc", "property": "electronic permittivity and Born charges", "method": {"name": "HSE06 perturbation theory, with the ions held, on the structure from r²SCAN+U (U = 1.7 eV on Mn), in its magnetic order and averaged over that order's domains", "program": "dft", "known_error": "In our tests of HSE06 on 15 magnetic insulators, beside four in which it gave no value or didn't finish, the electronic permittivity was typically 6% from the measured one, and no crystal's mean error was much over 10%, except in two compounds of Eu, whose values were 20 and 51% too high."}, "notes": ["The structure's stability wasn't tested in HSE06.", "The remaining notes are on the crystal's structure and ground state.", "Another structure of this formula, one from the Materials Project in space group P6_3cm, lies 6 meV per atom below the crystal.", "A real form can lie above another if it is made at high pressure or temperature. DFT can also misrank two forms, as r²SCAN puts rutile above anatase, and hcp Co above bcc.", "In our tests on oxides, the gap in r²SCAN with a U missed measured ones by 0.5 eV on average, and was about as often too wide as too narrow.", "r²SCAN+U can choose the wrong magnetic order, or give one to a crystal that really has none."], "caution": "Some of these results are doubtful; see the notes after them.", "structure": {"cell": {"a": 3.403, "c": 11.599}, "sites": [["Mn", "2c", "1/3", "2/3", 0.25], ["In", "2a", 0, 0, 0], ["O", "2b", 0, 0, 0.25], ["O", "4f", "1/3", "2/3", 0.0852]], "relaxed_in": "r²SCAN+U (U = 1.7 eV on Mn)", "starting_structure": "a calculated one from the Materials Project"}, "values": {"electronic_permittivity": null, "refractive_index": null, "principal_refractive_indices": null, "birefringence": null, "reflectance_below_the_gap": null, "electronic_polarisability_Å3_per_formula_unit": null, "electronic_permittivity_tensor": null, "born_charges_e": null}, "ground_state": {"method": "r²SCAN+U", "program": "dft", "energy_above_hull_meV_per_atom": 7, "magnetic_order": "antiferromagnetic", "kind_of_order_is_decided_in_this_method": false}, "notes_on_the_results": {"notes": ["The numbers that follow are only as calculated, and are too unsure to count as results. The response to a field didn't converge with the k-points of our usual mesh, and a run on a finer one gave no result.", "Electronic permittivity ε∞, with the ions held: 4.96 in the plane of a and b and 5.02 along c, with a mean of 4.98. Well below the gap and above the vibrations, the mean gives a refractive index of 2.231, and the birefringence is 0.015, with the higher index for a field along c.", "Born charges in e, as means over directions: Mn +3.80, In +3.55, O1 −2.83 (principal values −3.56, −3.56 and −1.37), O2 −2.26 (principal values −3.19, −1.79 and −1.79).", "Where the gap without exact exchange is narrow or closed, as it is here, HSE06's electronic permittivity can be far off.", "The remaining notes are on the crystal's structure and ground state.", "The magnetic order is undecided, since the states that were compared may fill their orbitals differently.", "In rougher runs, whose k-points may differ, another magnetic order has nearly the lowest one's energy, and a gap in r²SCAN+U that is about 0.4 eV wider.", "In its magnetic order, a distortion strains the crystal by up to 0.6%, which is averaged out in the structure that is given."]}, "run_times": {"this_property": ["HSE06 single point (20 atoms, 36 k-points, spin-polarised): 2.8 min on 16 vCPUs (AMD EPYC).", "HSE06 DFPT permittivity and Born charges with their ground state (20 atoms, 36 k-points, spin-polarised): 34 min on 32 vCPUs (AMD EPYC).", "PBEsol+U single point, 5 runs (20 atoms, spin-polarised): from 8 s (24 k-points, light settings) to 22 s (180 k-points) on 4 vCPUs (AMD EPYC), summing to 59 s.", "PBEsol+U search for the lowest filling of the orbitals, 2 runs (20 atoms, 18 k-points, spin-polarised, light settings): 5 to 6 s each on 4 vCPUs (AMD EPYC).", "PBEsol+U single point with band energies, 3 runs (20 atoms, 180 k-points, spin-polarised): from 9 s (bands at 7 k-points) to 18 s (bands at 135 k-points) on 16 vCPUs (AMD EPYC), summing to 38 s.", "HSE06 DFPT permittivity and Born charges with their ground state, unfinished (20 atoms, 150 k-points, spin-polarised): 10 h on 32 vCPUs (AMD EPYC).", "Together these used 339 vCPU-hours."]}}